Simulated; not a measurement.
{"formula": "C12H16N2NiO8", "space_group": "P-1", "property": "relaxed structure and formation energy", "method": {"name": "r²SCAN+rVV10", "program": "dft", "known_error": "On molecular and organic crystals with hydrogen in our tests, none with a Hubbard U, it put 14 formation energies 0.1 eV per atom below their measured enthalpies, and made volumes 5% too small, on average. Its competing phases and elements may have used any of our builds. Put on one zero, their energies agreed within 0.13 meV per atom in nine of ten, but about one magnetic run in fifty ended in another state."}, "notes": ["The hull is built from a list of measured and predicted phases of these elements, in the same method. Most of those were relaxed by a learned potential and then loosely by DFT, which in a few left the potential's cell as it was.", "In our tests the cohesive energies of 22 transition metals missed by 0.4 eV per atom on average, and a compound carries its elements' errors in proportion.", "The formation energy leaves out zero-point energy, which matters with so much hydrogen.", "The cohesive energy is relative to free atoms, and not to free molecules.", "An organic compound can lie far above the hull and still keep, since its bonds change only over high barriers.", "The groups are judged by their atoms' distances, and leave out bonds to metals.", "A label such as H1 counts that element's sites, in the structure's order.", "The formation energy is relative to N₂ molecules, H₂ molecules, ferromagnetic fcc Ni, graphite and O₂ molecules.", "Our list of phases has no other structure of this formula, so none was compared.", "Without a U, the gap in r²SCAN+rVV10 of a compound with moments on an open d shell can be several times too narrow.", "r²SCAN+rVV10 can choose the wrong magnetic order, or give one to a crystal that really has none."], "caution": "Some of these results are doubtful; see the notes after them.", "values": {"formation_energy_eV_per_atom": -0.548, "energy_above_hull_meV_per_atom": 135, "cohesive_energy_eV_per_atom": 4.83, "band_gap_eV": 2.43, "gap_is_direct": false, "least_direct_gap_eV": 2.47, "density_g_per_cm3": 1.9, "volume_Å3_per_atom": 8.38, "magnetic_order": "ferromagnetic", "kind_of_order_is_decided_in_this_method": false, "net_moment_μB_per_formula_unit": 2.0, "covalent_groups_of_non_metals_per_formula_unit": {"C6H4NO2": 2, "H2O": 4}, "dimensions_of_bonding": 0, "is_polar": false, "nearest_neighbours_Å": {"H–O": 0.98, "H–C": 1.08, "C–O": 1.26, "N–C": 1.34, "C–C": 1.38, "N–Ni": 2.06}, "neighbours": {"N": "2 C at 1.34 Å (118° apart) and 1 Ni at 2.06 Å", "H1, H4, H5 and H8": "1 C at 1.08 Å", "H2, H3 and H7": "1 O at 0.98 Å, facing 1 O at 1.78 to 1.79 Å (O–H···O 169 to 178°)", "H6": "1 O at 1.00 Å, facing 1 O at 1.62 Å (O–H···O 177°)", "Ni": "2 N at 2.06 Å and 4 O (2 at 2.06 and 2 at 2.09 Å) [NiN₂O₄ octahedron, angles 86 to 94°]", "C1 and C6": "1 H at 1.08 Å, 1 N at 1.34 Å and 1 C at 1.38 to 1.39 Å (N–C–C 122 to 123°)", "C2 and C4": "1 H at 1.08 Å and 2 C at 1.38 to 1.39 Å (C–C–C 119°)", "C3": "2 O at 1.26 Å (126° apart) and 1 C at 1.51 Å", "C5": "3 C (2 at 1.39 and 1 at 1.51 Å)", "O1 and O4": "1 C at 1.26 Å", "O2 and O3": "2 H at 0.98 to 1.00 Å (105 to 106° apart) and 1 Ni at 2.06 to 2.09 Å"}, "lowest_mixture_of_other_formulas": [{"formula": "(NH4)2CO3·H2O", "space_group": "Pnma", "share_of_atoms": 0.436, "formation_energy_eV_per_atom": -0.855, "structure_is_from": "OQMD"}, {"formula": "C", "share_of_atoms": 0.282}, {"formula": "H2O", "space_group": "R-3", "share_of_atoms": 0.154, "formation_energy_eV_per_atom": -1.067, "structure_is_from": "the Materials Project"}, {"formula": "Ni(OH)2", "space_group": "Cm", "share_of_atoms": 0.128, "formation_energy_eV_per_atom": -1.135, "structure_is_from": "OQMD"}], "energy_above_that_mixture_meV_per_atom": 135}, "measured": ["Measured at 123 K: a = 6.286 Å, b = 6.860 Å, c = 9.239 Å, α = 96.51°, β = 104.93° and γ = 113.69° (Batten and Harris, Acta Crystallographica E, 2001; COD 2200076). The relaxed volume is 4.4% smaller. In the measured cell, the relaxed fractional coordinates put every atom but H within 0.09 Å of its measured place, and every H within 0.23 Å. A measured place of H is often rough, above all where it was found with X-rays, which hardly see H and put it too near the atom that it is bonded to.", "Measured: volume 8.76 Å³/atom (123 K, diffraction)."], "structure": {"cell": {"a": 6.178, "b": 6.685, "c": 9.242, "alpha": 96.62, "beta": 105.01, "gamma": 113.75}, "sites": [["N", "2i", 0.2344, 0.1418, 0.226], ["H", "2i", 0.0679, 0.9155, 0.7003], ["H", "2i", 0.0754, 0.6699, 0.8851], ["H", "2i", 0.1193, 0.3303, 0.8672], ["H", "2i", 0.1638, 0.6649, 0.552], ["H", "2i", 0.1855, 0.2002, 0.5805], ["H", "2i", 0.2763, 0.7824, 0.0518], ["H", "2i", 0.3453, 0.2727, 0.8835], ["H", "2i", 0.4417, 0.7848, 0.8269], ["Ni", "1a", 0, 0, 0], ["C", "2i", 0.1332, 0.1405, 0.3382], ["C", "2i", 0.2737, 0.2025, 0.4933], ["C", "2i", 0.3147, 0.6801, 0.2968], ["C", "2i", 0.3635, 0.7202, 0.5801], ["C", "2i", 0.4697, 0.7314, 0.464], ["C", "2i", 0.4831, 0.2153, 0.2668], ["O", "2i", 0.0789, 0.5871, 0.2616], ["O", "2i", 0.1877, 0.8172, 0.9587], ["O", "2i", 0.2249, 0.2762, 0.9333], ["O", "2i", 0.4331, 0.7401, 0.2048]], "relaxed_in": "r²SCAN+rVV10", "before_relaxation": {"source": "a measured one from the Crystallography Open Database", "space_group": "P-1", "cell": {"a": 6.286, "b": 6.86, "c": 9.239, "alpha": 96.51, "beta": 104.93, "gamma": 113.69}, "sites": [["N", "2i", 0.2382, 0.1412, 0.228], ["H", "2i", 0.0287, 0.9009, 0.6839], ["H", "2i", 0.094, 0.701, 0.897], ["H", "2i", 0.143, 0.321, 0.879], ["H", "2i", 0.191, 0.6709, 0.5566], ["H", "2i", 0.2089, 0.2038, 0.5742], ["H", "2i", 0.267, 0.784, 0.052], ["H", "2i", 0.331, 0.268, 0.891], ["H", "2i", 0.4465, 0.7808, 0.8119], ["Ni", "1a", 0, 0, 0], ["C", "2i", 0.1431, 0.1429, 0.3426], ["C", "2i", 0.2834, 0.2053, 0.4967], ["C", "2i", 0.3079, 0.6762, 0.2948], ["C", "2i", 0.3634, 0.7211, 0.5801], ["C", "2i", 0.4644, 0.7294, 0.4624], ["C", "2i", 0.4827, 0.2131, 0.2677], ["O", "2i", 0.0777, 0.5851, 0.2622], ["O", "2i", 0.1799, 0.8164, 0.9583], ["O", "2i", 0.2215, 0.2635, 0.9277], ["O", "2i", 0.4223, 0.7321, 0.2013]]}}, "notes_on_the_results": {"notes": ["DFT reaches this structure both by itself and after a learned potential has taken the relaxation's first steps. No distortion of lower symmetry was looked for, except any that an order of spins or orbitals brings, so the crystal may be unstable against one.", "Another state ties with parallel spins, which are shown by convention.", "The lowest orders that were compared lie within 1 meV per magnetic atom of each other, so in this method the crystal would order only below about 10 K, if at all, unless other pairs of spins couple more strongly.", "The strongest bonds, judged by their lengths, form separate NiC₁₂O₈N₂H₁₆ groups, and the shortest contact between those is H–O at 1.62 Å. Between atoms other than H it is O–O at 2.62 Å.", "The magnetic order is undecided, since the lowest states are too close to rank with confidence.", "The gap depends on the order: in r²SCAN+rVV10 and on the same k-points, another state, with opposed spins and no net moment, has a gap that is 0.07 eV wider.", "The band gap is indirect, from the zone-boundary point k = (0, 0, 0.5) to the zone-boundary point k = (0.5, 0, −0.5). Both edges of the gap belong to the majority spin. The least direct gap within one spin lies at the zone-boundary point k = (0, 0.5, −0.5). Here k is in the reciprocal axes of the conventional cell."]}, "run_times": {"relaxation_and_ground_state": ["The learned potential PET-OMat, first guess at the structure, which DFT may not use (39 atoms): 35 s on 4 vCPUs (AMD EPYC).", "r²SCAN+rVV10 single point, 19 runs: from 6 s (39 atoms, 18 k-points, light settings) to 54 s (39 atoms, 144 k-points, spin-polarised) on 16 vCPUs, summing to 4.4 min.", "r²SCAN+rVV10 relaxation, 6 runs (spin-polarised): from 19 s (39 atoms, 144 k-points, 2 steps) to 68 s (78 atoms, 72 k-points, 2 steps) on 16 vCPUs, summing to 3.3 min.", "r²SCAN+rVV10 single point with band energies, 2 runs (39 atoms, 144 k-points, spin-polarised): 44 s (bands at 52 k-points) and 52 s (bands at 118 k-points) on 16 vCPUs (Intel Xeon).", "Together these used 2.5 vCPU-hours."]}}